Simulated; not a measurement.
{"formula": "CuMnCr2O6", "space_group": "P1", "property": "magnetic ground state among collinear orders", "method": {"name": "r²SCAN+U (U = 3 eV on Cu, 1.7 eV on Mn and 1 eV on Cr)", "program": "dft", "known_error": "On oxides and halides with a U in our tests, it told rightly whether a magnet has a net moment or is an antiferromagnet in 158 of 184, missed measured ordered moments by 0.3 μB on average, and gave an order to 10 of 11 that really have none. Its competing phases and elements may have used any of our builds. Put on one zero, their energies agreed within 0.13 meV per atom in nine of ten, but about one magnetic run in fifty ended in another state."}, "notes": ["The moments are spins alone, and a site's is that within a sphere whose radius is about 0.4 of its atom's shortest bond.", "A label such as Cr1 counts that element's sites, in the structure's order.", "In our tests on ten oxides and oxychlorides of divalent Cu, the gap in r²SCAN with a U missed measured ones by 0.4 eV on average, and was from 1.0 too narrow to 0.4 too wide.", "Where Cu is beyond divalent, the gap and the moments can be false: r²SCAN with a U gave both to LaCuO₃, whose films are paramagnetic metals (Wang et al., arXiv:2504.07369, 2025).", "With a U, an order of the d orbitals can distort a crystal far more than it really does."], "caution": "Some of these results are doubtful; see the notes after them.", "values": {"magnetic_order": "ferrimagnetic", "kind_of_order_is_decided_in_this_method": true, "net_moment_μB_per_formula_unit": 8.0, "magnetisation_T": 0.96, "site_moments_μB": {"Cu": -0.67, "Mn": 2.76, "Cr1": 2.42, "Cr2": 2.38, "O4": -0.06, "O6": -0.13, "O1": -0.05, "O3": -0.04, "O2": -0.09}, "list_of_orders": [{"order": "the ground state's order (spins opposed in none of the Cr1–Mn pairs at 2.67 Å, all of the Cr2–Cu pairs at 2.74 Å, none of the Cr2–Mn pairs at 2.89 Å, all of the Cu–Mn pairs at 3.59 Å, all at 3.68 Å and all at 3.77 Å)", "energy_meV_per_magnetic_atom": -33}, {"order": "spins opposed in all of the Cr1–Mn pairs at 2.67 Å, none of the Cr2–Cu pairs at 2.74 Å, none of the Cr2–Mn pairs at 2.89 Å, all of the Cu–Mn pairs at 3.59 Å, none at 3.68 Å and none at 3.77 Å", "energy_meV_per_magnetic_atom": -16.9}, {"order": "spins opposed in none of the Cr1–Mn pairs at 2.67 Å, all of the Cr2–Cu pairs at 2.74 Å, half of the Cr2–Mn pairs at 2.89 Å, none of the Cu–Mn pairs at 3.59 Å, none at 3.68 Å and all at 3.77 Å", "energy_meV_per_magnetic_atom": -12.8}, {"order": "Cr opposed to Cu and Mn (spins opposed in all of the Cr1–Mn pairs at 2.67 Å, all of the Cr2–Cu pairs at 2.74 Å, all of the Cr2–Mn pairs at 2.89 Å, none of the Cu–Mn pairs at 3.59 Å, none at 3.68 Å and none at 3.77 Å)", "energy_meV_per_magnetic_atom": -2.8}, {"order": "parallel spins", "energy_meV_per_magnetic_atom": 0}, {"order": "Cu and Cr opposed to Mn (spins opposed in all of the Cr1–Mn pairs at 2.67 Å, none of the Cr2–Cu pairs at 2.74 Å, all of the Cr2–Mn pairs at 2.89 Å, all of the Cu–Mn pairs at 3.59 Å, all at 3.68 Å and all at 3.77 Å)", "energy_meV_per_magnetic_atom": 4.6}]}, "structure": {"cell": {"a": 4.926, "b": 4.991, "c": 5.307, "alpha": 91.51, "beta": 116.51, "gamma": 119.19}, "sites": [["Cu", "1a", 0, 0, 0], ["Mn", "1a", 0.973, 0.4879, 0.4631], ["Cr", "1a", 0.5799, 0.2958, 0.8715], ["Cr", "1a", 0.5915, 0.7998, 0.3891], ["O", "1a", 0.0851, 0.6755, 0.1823], ["O", "1a", 0.085, 0.8863, 0.6733], ["O", "1a", 0.4496, 0.5748, 0.6611], ["O", "1a", 0.5033, 0.4122, 0.1842], ["O", "1a", 0.7744, 0.2108, 0.6549], ["O", "1a", 0.775, 0.0923, 0.1768]], "relaxed_in": "r²SCAN+U (U = 3 eV on Cu, 1.7 eV on Mn and 1 eV on Cr)", "starting_structure": "a calculated one from the Alexandria database"}, "ground_state": {"method": "r²SCAN+U", "program": "dft", "energy_above_hull_meV_per_atom": 19}, "notes_on_the_results": {"notes": ["By their coarse meshes of k-points, the list's energies can be several meV off.", "The crystal's relaxation began in space group R3 with 10 atoms in the primitive cell, and didn't keep that symmetry.", "Spins are parallel out to 2.67 Å, and opposed in all of the Cr2–Cu pairs at 2.76 Å and in none of the Cr2–Mn pairs at 2.89 Å.", "This is the lowest state found from 65 collinear starts. The list's distances and energies, per Cu or Mn or Cr atom, are from rougher runs with fewer k-points, on the structure relaxed from parallel spins. With the two compared states relaxed and with the full k-points, this state lies 35 meV per Cu or Mn or Cr atom below parallel spins. The list leaves out further states, from −12.4 up.", "The electrons with a U may settle in several states, and this is the lowest that a search found in this cell. The orbitals with a U have less symmetry than the starting structure, and the atoms were free to follow. A run that starts from free atoms' orbitals, with high parallel spins, ends instead in a metal. That lies 33 meV per atom above the lowest state that a search of the orbitals finds, with both on a starting guess that a learned potential had relaxed and DFT hadn't."]}}